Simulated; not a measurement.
{"formula": "Y4Zn2In5", "space_group": "P2/m", "property": "Bader charges", "method": {"name": "r²SCAN, with Bader's analysis of the density", "program": "our DFT code", "known_error": "In our tests on over 100 crystals, our DFT code's and VASP's mean charges of an element differed by 0.01 e in the median, and by about 0.3 e at most, in perchlorates, where our DFT code's match a calculation with all the electrons."}, "notes": ["Sites are numbered by element in the order of the structure's list, and are given only where an element's atoms differ by 0.05 e or more.", "A Bader charge is not an oxidation state: in a salt it's usually smaller, and in an alloy it also counts how the atoms share the space.", "Our own script averages the atoms' charges, and gives any maximum of the density on a bond between two like atoms of a non-metal or metalloid to those atoms.", "Electrons between the atoms, as in an electride, count as an atom's unless the density has a maximum there."], "values": {"mean_charges_e": {"Y": 1.52, "Zn": -1.01, "In": -0.81}, "charges_of_unlike_sites_e": {"In1": -0.71, "In2": -0.83, "In3": -0.85}, "mean_basin_volumes_Å3": {"Y": 17.5, "Zn": 22.7, "In": 30.9}}, "structure": {"cell": {"a": 7.645, "b": 3.697, "c": 9.573, "beta": 94.51}, "sites": [["Y", "2m", 0.2532, 0, 0.5668], ["Y", "2m", 0.3157, 0, 0.1319], ["Zn", "2n", 0.4338, 0.5, 0.3731], ["In", "1b", 0, 0.5, 0], ["In", "2n", 0.056, 0.5, 0.3183], ["In", "2n", 0.3336, 0.5, 0.8462]], "relaxed_in": "r²SCAN", "starting_structure": "a calculated one from the Alexandria database"}, "ground_state": {"method": "r²SCAN", "program": "our DFT code", "energy_above_hull_meV_per_atom": 89, "magnetic_order": "none"}, "run_times": {"this_property": ["Our DFT code, r²SCAN single point with Bader charges (11 atoms, 320 k-points): 14 s on 16 vCPUs (AMD EPYC)."]}}